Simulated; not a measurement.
{"material": "amorphous P₁₀Te₉₀", "family": "selector and phase-change alloys", "design": {"base": "Te", "second": "P", "second_percent": 10, "third": null, "third_percent": 0, "fourth": null, "fourth_percent": 0}, "nominal_atomic_percent": {"P": 10.0, "Te": 90.0}, "method": "One cell of this glass, which learned potentials quenched from the melt and DFT then relaxed. One cell's values scatter about the glass's. The melts were cooled under a load, which was chosen to bring six trial glasses near their measured densities. So fast a quench leaves more disorder than a real glass has, and the composition may really crystallise or unmix. VASP then calculated the cells in r²SCAN+rVV10 at one k-point, without spin. A cell counts as relaxed if no force is over 0.15 eV/Å. A learned potential proposes how the ions follow a strain or a field, and directions in which it slides are pinned. That can leave one cell's modulus a fifth too high. The moduli are Voigt's averages, an upper bound. Neighbours are counted within 0.4 Å of the sum of their covalent radii but not across four-membered rings, and their means are over the atoms. The mean bond length averages each kind of bond's median. The formation energy is from the elements' crystals and molecules, whose runs had their own cutoff and k-meshes, with no correction. The electrons' responses are plain r²SCAN's. The spectrum is of independent electrons on a finer mesh, with the empty bands raised by HSE06's shift. Tauc's line is fitted where α is 100,000 to 400,000 per cm. The index is at 1550 nm, from that spectrum alone. The index leaves out the defects' absorption, below the Tauc gap or under 0.25 eV in r²SCAN. A nearly gapless cell's index can be a fifth from the others'.", "check_against_measurements": {"summary": "Against measurements on chalcogenide films and glasses, this method's mean error, and its root-mean-square error in a change, were: density 3% low and 4% (32 cases, and 1 with no value); Young's modulus 14% low and 20% (32 cases); index 7% high and 11% (18 cases); dielectric constant κ 4% high and 24% (8 cases, and 2 with no value); Tauc gap 22% low and 29% (27 cases). Over amorphous materials of all sorts, they were 1% high and 2% for 50 bond lengths, and 1% high and 13% for 53 coordination numbers. Between like materials the Tauc gap did no better than predicting no change. There were too few cases to judge dielectric constant κ. No formation energy or thermal conductivity was compared.", "properties": {"density": {"bar": "met", "least_change_taken_as_resolved": "10%"}, "Young's modulus": {"bar": "missed, with an error in a change of 20%, against a bar of 13% and 44% for predicting no change", "least_change_taken_as_resolved": "22%"}, "refractive index": {"bar": "missed, with an error in a change of 11%, against a bar of 3.5% and 22% for predicting no change", "least_change_taken_as_resolved": "13%"}, "mean bond length": {"bar": "missed, with an error in a change of 2.7% among films, against a bar of 2% and 22% for predicting no change", "least_change_taken_as_resolved": "4%"}, "mean coordination number": {"bar": "missed, with an error in a change of 13% (15% among films), against a bar of 10% and 69% for predicting no change", "least_change_taken_as_resolved": "17%"}}, "failed": {"Tauc gap, between like materials": "an error in a change of 29%, against a bar of 9% and 24% for predicting no change"}}, "atoms_in_the_cell": {"P": 10, "Te": 90}, "density_g_per_cm3": 5.603, "youngs_modulus_gpa": 22.712, "mean_coordination": 2.18, "mean_bond_length_angstrom": 2.757, "formation_energy_ev_per_atom": 0.145, "refractive_index": 4.791, "bulk_modulus_gpa": 15.924, "shear_modulus_gpa": 8.996, "hse06_gap_between_levels_at_gamma_ev": 0.271, "failures": ["It gave no response to a field. Its gap in r²SCAN is under 0.25 eV, which is too narrow for a finite field."], "structure_from_the_learned_potential": {"cubic_cell_side_angstrom": 14.939, "positions_angstrom": {"P": [[11.866, 0.182, 4.261], [14.377, 9.261, 7.886], [11.632, 11.297, 6.923], [4.371, 13.898, 7.26], [3.816, 11.904, 8.161], [7.634, 11.73, 11.502], [5.542, 14.934, 8.855], [4.92, 12.438, 9.986], [9.731, 12.367, 11.355], [6.866, 11.554, 9.431]], "Te": [[6.593, 8.53, 3.752], [6.493, 6.429, 8.862], [7.235, 5.245, 5.505], [10.597, 9.256, 3.611], [6.715, 13.209, 3.994], [13.408, 4.516, 0.021], [1.236, 11.274, 10.548], [6.604, 14.289, 12.567], [0.417, 0.094, 11.421], [14.222, 2.051, 13.126], [12.161, 7.396, 9.587], [8.533, 7.78, 0.246], [11.593, 7.462, 12.693], [10.276, 11.259, 13.58], [12.81, 9.345, 5.824], [2.679, 2.245, 8.285], [4.927, 5.029, 14.855], [4.211, 12.778, 1.09], [13.423, 6.233, 3.745], [1.145, 10.502, 0.852], [7.998, 6.369, 2.656], [1.566, 10.138, 4.488], [3.969, 1.903, 14.487], [8.51, 2.741, 4.748], [8.653, 8.713, 6.707], [8.921, 2.353, 0.158], [14.687, 3.212, 8.964], [13.971, 5.477, 6.382], [9.905, 11.941, 5.18], [9.371, 14.759, 12.067], [12.694, 10.051, 12.69], [10.004, 6.196, 6.614], [12.611, 2.49, 5.266], [6.234, 11.029, 0.014], [12.001, 10.637, 1.686], [3.156, 1.903, 11.069], [11.239, 6.68, 0.496], [3.488, 14.12, 13.721], [11.238, 4.473, 3.509], [3.734, 6.036, 12.116], [7.682, 0.18, 1.517], [13.607, 13.54, 5.148], [4.634, 4.598, 4.186], [1.513, 1.862, 4.55], [5.308, 10.277, 6.844], [10.443, 2.956, 7.093], [2.488, 7.113, 9.609], [8.003, 9.265, 11.893], [2.637, 5.009, 1.519], [9.944, 5.706, 9.567], [7.616, 5.972, 13.141], [0.953, 1.152, 0.484], [4.224, 11.014, 11.954], [9.99, 13.414, 1.957], [7.657, 13.672, 8.362], [1.998, 14.488, 7.852], [10.097, 10.09, 8.608], [0.044, 12.465, 14.288], [1.706, 8.853, 6.967], [2.403, 7.6, 3.135], [12.479, 3.287, 10.787], [14.154, 5.695, 10.728], [1.723, 4.065, 12.337], [5.493, 8.679, 10.65], [1.603, 4.682, 5.599], [10.034, 14.674, 5.938], [4.258, 11.4, 4.553], [12.886, 13.673, 11.408], [4.359, 8.775, 1.49], [14.508, 13.13, 2.497], [8.153, 2.713, 9.342], [2.073, 14.171, 3.209], [14.848, 2.898, 2.405], [7.881, 10.689, 2.265], [6.028, 2.432, 2.965], [3.994, 5.752, 7.659], [0.458, 8.863, 11.618], [5.015, 0.412, 4.799], [6.494, 2.121, 13.152], [13.92, 8.595, 1.134], [6.169, 4.293, 10.664], [14.133, 11.624, 8.674], [9.968, 4.597, 12.386], [6.409, 1.848, 7.273], [11.568, 0.414, 9.594], [11.674, 14.422, 0.057], [0.667, 6.144, 14.499], [11.5, 2.0, 1.312], [2.738, 8.866, 14.097], [13.721, 0.705, 7.772]]}}, "structure_relaxed_by_dft": {"cubic_cell_side_angstrom": 15.177, "positions_angstrom": {"P": [[12.155, 15.128, 4.367], [14.467, 9.356, 7.957], [11.76, 11.391, 6.908], [4.546, 14.185, 7.53], [3.969, 12.241, 8.476], [7.853, 11.854, 11.897], [5.762, 0.099, 9.062], [5.08, 12.681, 10.329], [9.916, 12.626, 11.807], [7.05, 11.813, 9.793]], "Te": [[6.798, 8.605, 3.71], [6.901, 6.507, 9.065], [7.744, 5.55, 5.512], [10.851, 9.225, 3.421], [6.594, 13.494, 4.033], [13.515, 4.65, 0.026], [1.281, 11.289, 10.518], [6.62, 14.504, 12.964], [0.521, 0.197, 11.713], [14.606, 2.124, 13.475], [12.477, 7.446, 9.476], [8.473, 7.882, 0.009], [11.752, 7.658, 12.716], [10.592, 11.437, 14.025], [12.862, 9.358, 5.863], [2.896, 2.415, 8.558], [4.973, 4.912, 15.17], [4.128, 12.763, 1.004], [13.684, 6.363, 3.685], [0.998, 10.582, 0.694], [8.009, 6.448, 2.419], [1.555, 10.18, 4.599], [3.876, 1.789, 14.814], [8.834, 2.979, 4.976], [8.541, 9.069, 6.967], [8.894, 2.285, 0.102], [14.711, 3.429, 8.986], [14.152, 5.561, 6.375], [10.223, 12.078, 5.05], [9.391, 14.98, 12.629], [13.017, 10.165, 12.869], [10.184, 6.932, 5.947], [12.728, 2.486, 4.938], [6.239, 11.116, 0.045], [12.342, 10.83, 1.766], [3.165, 2.109, 11.331], [11.283, 6.763, 0.198], [3.447, 14.273, 13.974], [11.345, 4.879, 3.597], [3.839, 6.174, 12.337], [7.518, 0.179, 1.551], [13.968, 13.758, 5.432], [4.509, 4.649, 4.144], [1.401, 1.878, 4.636], [5.291, 10.548, 7.103], [10.817, 2.871, 6.977], [2.932, 7.5, 9.909], [8.422, 9.398, 11.892], [2.808, 4.971, 1.78], [10.289, 5.709, 9.571], [7.642, 5.925, 13.194], [0.897, 1.054, 0.644], [4.337, 11.027, 12.091], [9.772, 13.744, 2.047], [7.81, 13.881, 8.602], [2.202, 14.987, 8.042], [10.237, 10.366, 8.708], [14.957, 12.586, 14.457], [1.557, 8.897, 7.044], [2.323, 7.666, 3.235], [12.841, 3.352, 11.006], [14.468, 5.847, 10.806], [1.733, 4.274, 12.642], [5.728, 8.82, 10.899], [1.505, 4.634, 5.699], [10.299, 14.785, 5.993], [4.308, 11.616, 4.761], [13.318, 13.842, 11.825], [4.245, 8.853, 1.568], [14.825, 13.269, 2.855], [8.334, 2.647, 9.733], [2.127, 14.457, 3.207], [15.049, 2.935, 2.436], [7.914, 10.857, 2.292], [6.104, 2.578, 3.169], [4.402, 6.266, 7.854], [0.447, 9.01, 11.844], [5.159, 0.565, 5.007], [6.388, 2.074, 13.356], [13.968, 8.658, 0.848], [6.306, 4.289, 10.749], [14.317, 11.709, 8.783], [10.082, 4.848, 12.249], [6.831, 1.79, 7.45], [11.953, 0.437, 9.994], [11.531, 14.281, 15.082], [0.583, 6.273, 14.816], [11.533, 1.778, 0.915], [2.701, 8.87, 14.368], [13.834, 0.688, 8.047]]}}, "run_times": ["melt and quench on a learned NEP in LAMMPS, and an anneal on PET-MAD-S 1.6, 6 runs (100 atoms): 1,084 to 1,368 s each on 4 vCPUs (AMD EPYC).", "r²SCAN+rVV10 relaxation in VASP, 6 runs (100 atoms): 1,419 to 3,103 s each on 16 vCPUs (AMD EPYC, Intel Xeon).", "a step, with no result, 4 runs: 63 to 153 s each on 16 vCPUs (AMD EPYC, Intel Xeon).", "r²SCAN+rVV10 elastic constants in VASP, 5 runs (100 atoms): 1,544 to 4,455 s each on 16 vCPUs (AMD EPYC).", "HSE06 levels in VASP, 4 runs (100 atoms): 204 to 353 s each on 16 vCPUs (AMD EPYC, Intel Xeon).", "r²SCAN optical spectrum in VASP, 4 runs (100 atoms): 507 to 1,051 s each on 16 vCPUs (AMD EPYC, Intel Xeon).", "r²SCAN+rVV10 elastic constants in VASP, with no result: 325 s on 16 vCPUs (AMD EPYC)."]}